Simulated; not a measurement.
{"formula": "PtSbS", "space_group": "P2_13", "property": "phonon-limited electrical resistivity", "method": {"name": "Harmonic phonons and their coupling to the electrons by linear response in PBEsol, with spin–orbit coupling, and then the Boltzmann equation, whose result our own script scales to the converged plasma energy", "program": "dft", "known_error": "In our tests on 16 heavy metals it gave 0.6 to 1.3 times the measured resistivities, and typically 0.85 times."}, "notes": ["The mesh of phonons stands for a supercell 12 Å wide. The electrons' smearing of 0.4 eV, with which the phonons were calculated, can hide a weak charge-density wave. For the sums over the Fermi surface, the phonons and their coupling were interpolated onto a much denser mesh.", "The wire is a square one along an edge of the cubic cell, whose walls scatter every electron diffusely. Wires in other directions may differ: in our two tests on cubic metals, they gave up to 7% more in NiAl, and about twice as much in ReO₃.", "In our tests on 19 superconductors, which were without spin–orbit coupling, λ in PBEsol missed the value inferred from experiment by a factor of 1.4 on average.", "It's in PBEsol since we don't run r²SCAN's linear response with spin–orbit coupling."], "caution": "Some of these results are doubtful; see the notes after them.", "structure": {"cell": {"a": 6.244}, "sites": [["Pt", "4a", 0.2572, 0.2572, 0.2572], ["Sb", "4a", 0.6285, 0.6285, 0.6285], ["S", "4a", 0.8619, 0.8619, 0.8619]], "relaxed_in": "r²SCAN", "starting_structure": "a calculated one from the Materials Project"}, "values": {"resistivity_300K_microohm_cm": 73, "resistivity_rise_300K_percent_per_K": 0.36, "resistivity_77K_microohm_cm": 12, "resistivity_of_8nm_wire_along_best_of_three_axes_300K_microohm_cm": 120, "current_weighted_mean_free_path_300K_nm": 5.4, "drude_lifetime_300K_fs": 9.0, "electronic_thermal_conductivity_by_wiedemann_franz_300K_W_per_m_K": 10, "plasma_energy_eV": 2.7, "root_mean_square_fermi_speed_1e6_m_per_s": 0.34, "states_of_both_spins_at_fermi_level_per_eV_per_atom": 0.5, "electron_phonon_coupling_lambda": 0.6, "transport_electron_phonon_coupling": 0.57, "phonon_energy_below_which_half_of_the_transport_coupling_lies_meV": 11, "phonon_energy_below_which_half_of_the_resistivity_at_77K_lies_meV": 9.7}, "ground_state": {"method": "r²SCAN", "program": "dft", "energy_above_hull_meV_per_atom": 29, "magnetic_order": "none"}, "notes_on_the_results": {"notes": ["The values aren't for the structure given, but for the one to which it relaxes again in PBEsol without spin–orbit coupling, where its volume is 3.2% smaller.", "The density of states is averaged over much less than 0.1 eV, and a mean over that range differs from it.", "In μΩ cm, the resistivity is 1207 times the transport coupling, λ_tr, over the square of the plasma energy in eV, times 0.95 for how fully 300 K excites the phonons, and times 0.83 for the rest: the current favours the states that scatter least, and the bands change within kT of the Fermi level. The rise with temperature and the value at 77 K are by Ziman's formula, which at 77 K lay 10 to 80% above the full Boltzmann equation in our tests.", "The mean free path isn't scaled to the converged plasma energy, and its convergence with the mesh for the Fermi surface wasn't checked. With an eighth of the points on the mesh for the Fermi surface, the resistivity comes out within 1%, and the wire's differs by 1%. The density of states on the mesh for the Fermi surface is 4% above the converged one, so λ is probably about as much too high. The figure that is given for the states at the Fermi level is the converged one, and not the mesh's. The phonons' own mesh wasn't refined."]}, "run_times": {"this_property": ["PBEsol single point, 2 runs (12 atoms): 8 s (54 k-points) and 16 s (432 k-points) on 4 vCPUs (AMD EPYC).", "PBEsol relaxation (12 atoms, 250 k-points, 6 steps): 20 s on 4 vCPUs (AMD EPYC).", "PBEsol+SOC DFPT electron–phonon coupling with its ground state, Boltzmann resistivity and Eliashberg equations (12 atoms, 6×6×6 k-mesh, 2×2×2 q-mesh, 14×14×14 fine k- and q-mesh): 25 min on 60 vCPUs (Intel Xeon).", "Together these used 25 vCPU-hours."]}}